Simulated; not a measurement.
{"formula": "Na3Li2AlSi2O8", "space_group": "Cmce", "property": "spin–orbit splittings at the band edges", "method": {"name": "r²SCAN with spin–orbit coupling", "program": "dft", "known_error": "In our tests on 11 semiconductors with no atom heavier than tellurium, r²SCAN's split-off energies were typically 5% under the measured ones (in Carrier and Wei, arXiv:cond-mat/0403409), while its gaps are usually too narrow, and its spin splittings have had only one test against measurement (Sakano et al., arXiv:1205.3005)."}, "notes": ["The bands, and so the gap, were made self-consistent with spin–orbit coupling, with no atom moved.", "The crystal has an inversion, which with time reversal keeps every level twofold, so no band's spins are split.", "The remaining notes are on the crystal's structure and ground state.", "The gap in r²SCAN is typically 20 to 30% too narrow, by our tests."], "structure": {"cell": {"a": 14.016, "b": 14.638, "c": 7.096}, "sites": [["Na", "8d", 0.1211, 0, 0], ["Na", "8e", 0.25, 0.1511, 0.25], ["Na", "8f", 0, 0.135, 0.7508], ["Li", "16g", 0.0942, 0.2418, 0.0128], ["Al", "8d", 0.337, 0, 0], ["Si", "8e", 0.25, 0.3446, 0.25], ["Si", "8f", 0, 0.0978, 0.2837], ["O", "8f", 0, 0.133, 0.0678], ["O", "8f", 0, 0.1713, 0.4488], ["O", "16g", 0.0943, 0.029, 0.3046], ["O", "16g", 0.1547, 0.2171, 0.7647], ["O", "16g", 0.2422, 0.0886, 0.561]], "relaxed_in": "r²SCAN", "starting_structure": "a calculated one from the Materials Project"}, "values": {"r²SCAN_gap_without_the_coupling_eV": 4.91, "r²SCAN_gap_with_the_coupling_eV": 4.91, "valence_top_at": "Γ", "conduction_bottom_at": "Γ", "valence_spin_splitting_meV": 0, "valence_spin_splitting_coefficient_α_eV_Å": 0, "conduction_spin_splitting_meV": 0, "conduction_spin_splitting_coefficient_α_eV_Å": 0}, "ground_state": {"method": "r²SCAN", "program": "dft", "energy_above_hull_meV_per_atom": 4, "magnetic_order": "none"}, "notes_on_the_results": {"notes": ["Without the coupling, neither edge is a threefold level that lies clear of the other bands, so no split-off energy is given."]}, "run_times": {"this_property": ["r²SCAN+SOC single point with band energies (64 atoms, 16 k-points, with a search for the band edges over many further k-points): 44 s on 16 vCPUs (AMD EPYC)."]}}